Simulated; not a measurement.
{"formula": "MnP2O8", "space_group": "C2/c", "property": "lattice thermal conductivity", "of": {"temperature_K": 300}, "method": {"name": "the phonons' Boltzmann equation with three-phonon, four-phonon and isotope scattering but none by spins, and wave-like tunnelling between branches, on forces from r²SCAN+U", "program": "The DFT code, phono3py 4.13 and FourPhonon 1.3, with our own scripts for the force constants", "known_error": "In our test of r²SCAN near 300 K on 44 crystals that are bonded in three dimensions, it lay typically 13% above single crystals' measured values and 50% above polycrystals', and one in ten was off by a factor of 2. None of those was a metal or a magnet, or held hydrogen."}, "notes": ["The crystal is taken as perfectly ordered, and any mixing of its elements on one kind of site, as in a solid solution, would usually lower the conductivity, and greatly if their masses differ widely.", "The conductivity is a mean over directions, for the perfect lattice as it is at 0 K, whether or not that survives to this temperature.", "The force constants were fitted to the forces in 36 randomly displaced supercells, with Born charges found by perturbation theory with PBEsol+U, on the crystal as relaxed in that, with a U of 3.9 eV on Mn.", "The strongest bonds set the cubic forces' share, which says little of a loosely held atom.", "The carriers' medians are weighted by the heat that each mode carries, and that of the free path needn't be the product of the other two. These medians follow whichever modes still carry the heat, so more scattering can raise them.", "The carriers' speed along a direction is only its part that way, and the figures that name no direction are of the mean.", "Branches are counted from the lowest at each wavevector.", "The phonons' mesh has 270 wavevectors, and a listed mode's share of the heat is that of all its equivalent wavevectors together. The modes nearest Γ also stand for the longer waves that the mesh misses, so their shares, and those of the lowest frequencies, depend on the mesh.", "Tunnelling between branches is in the conductivity, and is left out of the shares of the heat and of the medians.", "An element's sites are numbered in the order in which the structure lists them.", "The heat capacity and the diffusivity too are the vibrations' alone.", "Wavevectors q are in the reciprocal axes of the conventional cell.", "The remaining notes are on the crystal's structure and ground state.", "In our tests on oxides, the gap in r²SCAN with a U missed measured ones by 0.5 eV on average, and was about as often too wide as too narrow.", "r²SCAN+U can choose the wrong magnetic order, or give one to a crystal that really has none."], "structure": {"cell": {"a": 8.866, "b": 4.782, "c": 13.484, "beta": 107.4}, "sites": [["Mn", "4a", 0, 0, 0], ["P", "8f", 0.126, 0.4638, 0.3907], ["O", "8f", 0.0275, 0.2004, 0.3862], ["O", "8f", 0.0865, 0.4229, 0.7725], ["O", "8f", 0.0929, 0.3147, 0.9608], ["O", "8f", 0.2, 0.1099, 0.5863]], "relaxed_in": "r²SCAN+U (U = 1.7 eV on Mn)", "starting_structure": "a calculated one from the Alexandria database"}, "values": {"conductivity_W_per_m_K": 8.9, "conductivity_by_axis_W_per_m_K": {"a": 13, "b": 7.8, "c": 5.8}, "principal_conductivities_W_per_m_K": [5.6, 7.8, 13], "isotopically_pure_conductivity_W_per_m_K": 8.9, "conductivity_in_100_nm_grains_W_per_m_K": 6.2, "conductivity_by_axis_within_one_100_nm_grain_W_per_m_K": {"a": 9.1, "b": 5.7, "c": 3.8}, "frequency_below_which_heat_is_carried_in_100_nm_grains_cm-1": {"50%": 102, "90%": 286}, "percent_of_heat_by_the_lowest_three_branches_in_100_nm_grains": 38, "lattice_thermal_diffusivity_mm2_per_s": 4.3, "isochoric_heat_capacity_MJ_per_m3_K": 2.09, "heat_carriers": {"median_free_path_nm": 39, "median_speed_km_per_s": 3.5, "median_lifetime_ps": 10.0, "percent_of_heat_capacity_that_carries_half_the_heat": 1.6}, "heat_carriers_along_the_best_direction": {"median_speed_km_per_s": 3.1, "median_lifetime_ps": 8.9, "percent_of_heat_capacity_that_carries_half_the_heat": 1.1}, "heat_carriers_along_the_worst_direction": {"median_speed_km_per_s": 2.6, "median_lifetime_ps": 14, "percent_of_heat_capacity_that_carries_half_the_heat": 0.43}, "frequency_below_which_heat_is_carried_cm-1": {"50%": 79, "90%": 244}, "percent_of_heat_by_frequency_cm-1": {"0 to 50": 19, "50 to 100": 43, "100 to 150": 16, "150 to 200": 8, "200 to 250": 6, "250 to 300": 3, "300 to 350": 2, "over 350": 4}, "percent_of_heat_by_branch": {"1": 15, "2": 19, "3": 13, "4": 14, "5": 14, "6": 4, "7 to 66": 21}, "modes_that_carry_the_most_heat": [{"branch": 5, "at": "q = (0, 0, 1/3)", "equivalent_wavevectors": 2, "frequency_cm-1": 55, "speed_km_per_s": 6.2, "lifetime_ps": 28, "percent_of_heat": 2.9}, {"branch": 2, "at": "q = (1/5, 0, 0)", "equivalent_wavevectors": 2, "frequency_cm-1": 32, "speed_km_per_s": 4.0, "lifetime_ps": 60, "percent_of_heat": 2.3}, {"branch": 4, "at": "q = (1/5, 0, −1/3)", "equivalent_wavevectors": 2, "frequency_cm-1": 62, "speed_km_per_s": 5.6, "lifetime_ps": 28, "percent_of_heat": 2.2}, {"branch": 3, "at": "q = (0, 1/9, 0)", "equivalent_wavevectors": 2, "frequency_cm-1": 44, "speed_km_per_s": 5.5, "lifetime_ps": 29, "percent_of_heat": 2.1}, {"branch": 2, "at": "q = (1/5, 1/9, −1/3)", "equivalent_wavevectors": 4, "frequency_cm-1": 47, "speed_km_per_s": 4.3, "lifetime_ps": 26, "percent_of_heat": 2.0}, {"branch": 2, "at": "q = (1/5, 1/9, 0)", "equivalent_wavevectors": 4, "frequency_cm-1": 53, "speed_km_per_s": 4.5, "lifetime_ps": 23, "percent_of_heat": 1.9}, {"branch": 4, "at": "q = (0, 1/9, 1/3)", "equivalent_wavevectors": 4, "frequency_cm-1": 57, "speed_km_per_s": 4.7, "lifetime_ps": 18, "percent_of_heat": 1.7}, {"branch": 2, "at": "q = (1/5, 0, −1/3)", "equivalent_wavevectors": 2, "frequency_cm-1": 40, "speed_km_per_s": 4.1, "lifetime_ps": 35, "percent_of_heat": 1.5}], "heat_capacity_weighted_anharmonic_linewidth_percent_of_frequency": 1.2, "cubic_forces_at_classical_thermal_displacements_percent_of_harmonic": 13, "four_phonon_percent_of_heat_carrying_phonons_scattering": 14, "tunnelling_percent_of_conductivity": 5}, "ground_state": {"method": "r²SCAN+U", "program": "dft", "energy_above_hull_meV_per_atom": 128, "magnetic_order": "antiferromagnetic"}, "notes_on_the_results": {"notes": ["The direction of the lowest principal value lies 9° from c.", "The forces are those of the antiferromagnetic state that was calculated, at 0 K. Its spins then have less symmetry than the crystal, so the fit averages the force constants over their domains, and misses the harmonic forces by 0.5%. Heat that the spins carry is left out, and so is their scattering of phonons. That scattering would lower the lattice's part, above all where the spins are disordered. In our test at 300 K, MnF₂, MnO and MnTe, and NiO and Fe₂O₃ with a U, came out at 0.7 to 1.4 times their measured conductivities, but Cr₂O₃ at 3.4 times.", "The conductivity would be 18% higher without four-phonon scattering, and 1% lower in the relaxation-time approximation.", "Our own correction for the longest sound waves, which phono3py's mesh samples poorly, gives 12% of the conductivity.", "The grains' walls are taken to scatter every phonon. The conductivity in grains includes 0.43 W/(m K) of tunnelling, which was calculated again with the walls' scattering added to the modes' widths. The values by axis within one grain include tunnelling.", "Tunnelling isn't calculated again for the mean values without four-phonon scattering and with one isotope of each element, but is held at 0.42 W/(m K).", "By the fitted force constants, the lowest optical mode at Γ is 54 cm⁻¹, moving the atoms mostly along b, with 50% of its kinetic energy on O (17% on O4 and 16% on O3), 25% on Mn and 25% on P; and the lowest mode of the waves that double the cell, at q = (0, 0, 1/2), is 36 cm⁻¹, moving the atoms mostly along b, with 52% of its kinetic energy on O (15% on O4 and 14% on O3), 25% on P and 23% on Mn. Under 40 cm⁻¹ the fit can be off by tens of cm⁻¹, and can hide a weak instability. A mode can be low because its atoms are heavy, so these shares needn't show which atom is held most loosely.", "A separate calculation of its harmonic spectrum, by frozen waves, found no imaginary mode at its own wavevectors."]}, "run_times": {"this_property": ["Drawing of randomly displaced supercells: 3 s on 4 vCPUs (Intel Xeon).", "r²SCAN+U single point, 40 runs (spin-polarised): from 19 s (132 atoms, 2 k-points) to 2.3 min (220 atoms, 4 k-points) on 16 vCPUs (Intel Xeon), summing to 37 min.", "PBEsol+U single point, 2 runs (44 atoms, spin-polarised): 13 s (20 k-points) and 65 s (96 k-points) on 16 vCPUs (Intel Xeon).", "PBEsol+U relaxation (44 atoms, 20 k-points, spin-polarised, 8 steps): 29 s on 16 vCPUs (Intel Xeon).", "PBEsol+U single point with band energies, 2 runs (44 atoms, 96 k-points, spin-polarised): 87 s (bands at 30 k-points) and 3.0 min (bands at 98 k-points) on 16 vCPUs (Intel Xeon).", "PBEsol+U DFPT permittivity and Born charges with their ground state (44 atoms, 30 k-points, further k-points of its own for the field's response, spin-polarised): 4.7 min on 16 vCPUs (Intel Xeon).", "phono3py and FourPhonon, phonon Boltzmann transport with three-phonon scattering and randomly sampled four-phonon processes, after a fit of force constants to given forces (22 atoms, 270 three-phonon q-points): 6.7 min on 16 vCPUs (AMD EPYC).", "Together these used 15 vCPU-hours."]}}